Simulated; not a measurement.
{"property": "migration barrier of a dopant or an impurity", "host": "In2O3", "host_structure": "bixbyite", "guest": "As", "defect": "interstitial As", "charge": 3, "unpaired_electrons": 0, "choice_of_charge": "A rough first look in r²SCAN tried the charges +5, +3, +1 and −1, and set aside −1, for which it had no lowest form that held its carriers. This one was taken as the lowest of the rest over part of the gap. It needn't be the stable one at a given Fermi level.", "definition": "The highest point of the lowest path that was found on which the guest can travel without end in at least one direction, counted from the defect's lowest form (a form is a relaxed local minimum), at a fixed charge and spin. As for diffusion in equilibrium, the path needn't pass through that form, though a guest that starts there has to get out of it first. The guest may take a host atom's site while that atom stays beside it (within 3.3 Å for the lowest form, unless the path has a lower one, and about 4.7 Å on the way, or 0.3 Å more in the larger cell). It leaves out the energy to form the defect, and any trapping at others.", "method": "Plane-wave PAW DFT in our DFT code, on the host's r²SCAN lattice, with the supercell fixed and all atoms free. Forms were relaxed from many starts and joined by climbing-image elastic bands, in r²SCAN at 420 eV, in 80 sites with one mean-value k-point. The search then went on from its low forms and hops in 320 sites with one mean-value k-point. In all it took 230 relaxations and 170 bands in r²SCAN. r²SCAN's barrier is from single points on the deciding structures, at 520 eV with 2×2×2 k-points. HSE06's adds to each of those the change from r²SCAN to HSE06 in the 80-site cell, where both relaxed the forms and the bands. HSE06 had no search of its own. The barrier has no spin polarisation. Single points at 420 eV, with the searches' k-points, then tested the lowest form and the highest saddle against r²SCAN's triplet and, if that lay under 2.5 eV above, against a start with opposite spins. Warnings about magnetism can come from those. A charged cell has a uniform background, and no correction, which would nearly cancel in a barrier. There is no zero-point, thermal, spin–orbit or added dispersion term.", "known_errors": "Against measured barriers of interstitials, r²SCAN missed 13 in covalent semiconductors, mostly silicon, by 0.11 eV on average (at worst 0.75 too low); 5 of H, Li and He in TiO₂, SnO₂ and In₂O₃ by 0.42 eV on average (at worst 1.15 too low); and 10 loosely measured ones, most in nitrides, by 0.43 eV on average (at worst 1.15 too low). HSE06 did about as well. None was of a halogen or in HfO₂, ZrO₂ or Al₂O₃, and a measured barrier can include trapping or be along a harder direction. The search can miss a lower form or path. A second one, with other random starts and twice the effort, moved 3 of 97 barriers by over 0.1 eV. VASP, on the same structures, came within 0.02 eV of 18 r²SCAN barriers of closed-shell defects in hosts with a gap, on average, and 0.11 at worst.", "migration_barrier_eV": {"r2SCAN": 1.62, "HSE06": 1.62}, "r2SCAN_barrier_is_for_travel": "in all three dimensions", "directions": {"about": "These are r²SCAN's as relaxed, and those by extent count from form A. Directions and planes are in the conventional cell, and stand for their equivalents, which together may span more dimensions than one path does. All but the lowest had a lighter search, and so are upper bounds.", "r2SCAN_barriers_by_extent_of_travel_eV": {"in all three dimensions": 1.62}}, "path": {"about": "Structures and energies here are r²SCAN's as relaxed, before the final single points, and energies count from form A. A letter stands for all of a form's copies by symmetry, and a hop may be taken either way. Up to five of the lowest forms are listed, with those on the path. Other atoms than those named may lie well off their sites.", "forms": {"A": {"r2SCAN_energy_eV": 0.0, "is": "As between the sites. Nearest to the guest are 3 O at 1.80 Å."}, "B": {"r2SCAN_energy_eV": 0.04, "is": "As 0.6 Å from a site of In, with a displaced In atom 2.5 Å from it. Nearest to the guest are 3 O at 1.76 Å."}, "C": {"r2SCAN_energy_eV": 0.29, "is": "As 0.6 Å from a site of In, with a displaced In atom 2.7 Å from it. Nearest to the guest are 3 O at 1.78 to 1.83 Å."}, "D": {"r2SCAN_energy_eV": 0.32, "is": "As between the sites. Nearest to the guest are 3 O at 1.79 to 1.85 Å."}, "E": {"r2SCAN_energy_eV": 0.6, "is": "As between the sites. Nearest to the guest are 3 O at 1.75 to 1.80 Å."}, "F": {"r2SCAN_energy_eV": 1.39, "is": "As between the sites, with a displaced In atom 2.9 Å from it. Nearest to the guest are 3 O at 1.80 to 1.90 Å."}, "G": {"r2SCAN_energy_eV": 1.42, "is": "As 0.6 Å from a site of In, with a displaced In atom 2.5 Å from it. Nearest to the guest are 2 O at 1.78 Å and 2 O at 2.00 Å."}, "H": {"r2SCAN_energy_eV": 1.45, "is": "As between the sites. Nearest to the guest are 3 O at 1.75 to 1.88 Å."}}, "hops": [{"hop": 1, "between": ["D", "A"], "largest_moves": "As by 0.6 Å", "r2SCAN_energies_along_it_eV": [0.32, 0.36, 0.21, 0.04, 0.0]}, {"hop": 2, "between": ["D", "H"], "largest_moves": "As by 1.0 Å and O by 0.8 Å", "r2SCAN_energies_along_it_eV": [0.32, 0.49, 1.09, 1.62, 1.45], "is_the_highest": true}, {"hop": 3, "between": ["F", "H"], "largest_moves": "In by 1.2 Å and As by 0.6 Å", "r2SCAN_energies_along_it_eV": [1.39, 1.47, 1.5, 1.47, 1.45]}, {"hop": 4, "between": ["C", "F"], "largest_moves": "As by 0.9 Å and O by 0.9 Å", "r2SCAN_energies_along_it_eV": [0.29, 0.44, 1.02, 1.47, 1.39]}, {"hop": 5, "between": ["C", "G"], "largest_moves": "In by 1.6 Å and As by 0.5 Å", "r2SCAN_energies_along_it_eV": [0.29, 0.72, 1.59, 1.53, 1.42]}], "a_sequence_of_hops_that_repeats": [1, 2, 3, 4, 5, 5, 4, 3, 2, 1], "at_the_highest_saddle": "Nearest to the guest are 2 O at 1.75 to 1.78 Å and 1 O at 2.14 Å."}, "r2SCAN_as_relaxed_by_sites_in_the_supercell_eV": {"80": 1.65, "320": 1.62, "80, for the larger cell's form and saddle": 1.51}, "structures": {"about": "The cells are the host's r²SCAN ones. The atoms are those within 4.5 Å of the guest, in Å from it, as r²SCAN relaxed them. The saddle needn't lie beside the lowest form.", "space_group": "Ia-3 (206)", "conventional_cell_ang": [[10.157, 0.0, 0.0], [0.0, 10.157, 0.0], [0.0, 0.0, 10.157]], "supercell_ang": [[-10.157, 10.157, 10.157], [10.157, -10.157, 10.157], [10.157, 10.157, -10.157]], "lowest_form": ["As 0.00 0.00 0.00", "O -1.79 0.15 -0.17", "O 0.15 0.17 1.79", "O 0.18 -1.79 -0.15", "O -0.11 0.35 -2.66", "O 2.66 -0.11 -0.35", "O 0.35 2.66 0.11", "In -1.02 2.01 -1.64", "In 1.64 -1.02 -2.01", "In 2.01 1.64 1.02", "In -1.61 -1.61 1.61", "O -0.04 -2.50 2.58", "O -2.50 -2.58 0.04", "O -2.58 -0.04 2.50", "In -1.06 -3.24 -1.52", "In -3.24 1.52 1.06", "In 1.52 -1.06 3.24", "O -2.43 2.98 -0.35", "O 2.98 0.35 2.43", "O 0.35 -2.43 -2.98", "In -3.67 -1.14 -1.20", "In 1.20 -3.67 1.14", "In -1.14 1.20 3.67", "O -2.44 -1.99 -2.67", "O 2.67 -2.44 1.99", "O -1.99 2.67 2.44", "O 2.73 0.42 -3.13", "O 0.42 3.13 -2.73", "O 3.13 2.73 -0.42", "In -1.04 -1.02 -4.06", "In 4.06 -1.04 1.02", "In -1.02 4.06 1.04"], "highest_saddle": ["As 0.00 0.00 0.00", "O -0.75 1.55 -0.27", "O 1.50 0.51 -0.80", "O -1.13 -0.46 1.76", "O 1.42 -0.39 1.76", "In 0.31 -2.23 1.17", "In 0.26 1.04 -2.54", "In -2.64 1.03 1.01", "O -1.13 -2.86 -0.11", "In 2.87 1.03 0.84", "O -1.38 -0.35 -2.84", "O 1.66 -2.71 -0.51", "In 0.13 0.98 3.06", "O 1.39 2.34 1.82", "O -3.32 -0.37 -0.55", "In 2.75 -1.27 -1.72", "O -1.42 2.30 2.24", "In -2.40 -1.92 -1.72", "In -0.11 3.54 0.92", "O 1.42 -0.52 -3.35", "O 4.04 -0.48 -0.15", "O -1.05 2.47 -3.26", "O 1.83 2.37 -2.99", "O -0.96 -3.13 -2.88", "O 1.44 -3.38 2.35", "O -3.68 2.41 -0.18", "In -2.46 3.20 -1.77", "In 0.15 -4.18 -1.41", "In -2.47 -1.31 3.44", "O 3.75 2.33 -0.62", "O -3.89 -0.09 2.24"]}, "warnings_in_any_run_including_those_set_aside": {"cutoff_below_recommended": "The cutoff of 420 eV is below the recommended 500 eV.", "neb_end_point": "The first end point is at least 0.272 eV higher than another geometry on the same side of the energy maximum, so the barrier from this end point is underestimated.", "lost_moment": "An atom or the cell lost its initial magnetic moment."}, "run_times": ["a first look at one charge, with several r²SCAN relaxations side by side, in our DFT code (81 atoms): 158 s on 16 vCPUs (AMD EPYC).", "a stretch of the search, which is many r²SCAN relaxations and elastic bands, in our DFT code, 2 runs (81 atoms): 6,152 to 6,462 s each on 16 vCPUs (AMD EPYC).", "r²SCAN single point, in our DFT code, 2 runs (81 atoms): 21 to 23 s each on 16 vCPUs (AMD EPYC).", "a stretch of the search, which is many r²SCAN relaxations and elastic bands, in our DFT code, 4 runs (321 atoms): 5,575 to 7,064 s each on 32 vCPUs (AMD EPYC).", "r²SCAN single point, at the higher cutoff and on the finer mesh, in our DFT code, 8 runs (321 atoms): 513 to 643 s each on 16 vCPUs (AMD EPYC).", "relaxations in r²SCAN and then in HSE06, in our DFT code, 2 runs (81 atoms): 74 to 79 s each on 16 vCPUs (AMD EPYC).", "elastic bands in r²SCAN and then in HSE06, with their ends' relaxations, in our DFT code, 6 runs (81 atoms): 230 to 621 s each on 16 vCPUs (AMD EPYC).", "HSE06 single point, in our DFT code (81 atoms): 57 s on 16 vCPUs (AMD EPYC).", "r²SCAN single points that test a closed shell against spin-polarised states, in our DFT code (321 atoms): 663 s on 32 vCPUs (AMD EPYC).", "r²SCAN and HSE06 single points that test a closed shell against spin-polarised states, in our DFT code, 2 runs (81 atoms): 197 to 311 s each on 16 vCPUs (AMD EPYC)."]}